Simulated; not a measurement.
{"formula": "MnCu6Ge2", "space_group": "C2/m", "property": "altermagnetism and spin splitting", "method": {"name": "r²SCAN", "program": "dft", "known_error": "Its classing of a given order agreed with a second analysis for all 137 antiferromagnets in our tests, so it is as sure as the calculated order and structure."}, "notes": ["The remaining notes are on the crystal's structure and ground state.", "r²SCAN can give a metal moments that are too large, or that the real one lacks, and can choose the wrong order."], "structure": {"cell": {"a": 7.896, "b": 3.714, "c": 8.283, "beta": 96.05}, "sites": [["Mn", "2a", 0, 0, 0], ["Cu", "4i", 0.161, 0, 0.5912], ["Cu", "4i", 0.2941, 0, 0.8913], ["Cu", "4i", 0.4089, 0, 0.1986], ["Ge", "4i", 0.1227, 0, 0.3034]], "relaxed_in": "r²SCAN", "starting_structure": "a calculated one from the Alexandria database"}, "values": {"is_altermagnet": false, "largest_spin_moment_within_a_sphere_μB": 3.73}, "ground_state": {"method": "r²SCAN", "program": "dft", "energy_above_hull_meV_per_atom": 78, "magnetic_order": "antiferromagnetic"}, "notes_on_the_results": {"notes": ["In the calculated order, spins are parallel out to 7.90 Å, and opposed in all of the Mn–Mn pairs at 8.28 Å and in none at 8.73 Å. The real crystal's pattern can be another.", "It isn't an altermagnet, since a translation takes one spin's atoms to the other's, which makes the two spins' bands the same at every k-point. None of the orders that were searched is one."]}}